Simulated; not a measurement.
{"formula": "Al2Si4O11", "space_group": "P-1", "property": "core-level shift in X-ray photoemission", "of": {"line": "O 1s", "reference": "IrO₂, in space group 136"}, "method": {"name": "r²SCAN without spin–orbit coupling, with a core electron taken out of one atom in a supercell of 68 atoms, and the valence electrons relaxed (ΔSCF). Our own script subtracts the reference crystal's result", "program": "VASP 6.6.1, with our DFT code and pydefect 0.10.1 for a charged supercell's images", "known_error": "In our tests on 16 lines of oxides with a gap, 11 shifts were 0.4 to 1.5 eV above the measured ones, by 1.1 on average, and the others, which were Ti's and those of the narrow-gap Bi₂O₂Se, were up to 0.8 below them."}, "notes": ["The hole leaves the supercell charged. The screening part includes a correction of +0.92 eV for its periodic images, with the electrons' permittivity of 2.3 to 2.4 that our DFT code gives in r²SCAN.", "Counted from the valence band's top, as the known error's measurements of such crystals are too, a shift tells as much of that top as of the atom's charge. Counted from the Fermi level, as most spectra are, the line would lie higher by up to that top's real distance from the conduction band. The top is r²SCAN's, whose error differs between kinds of state, so a small shift between two crystals with unlike tops may be the functional's.", "The sites of O are numbered as the structure lists them, and a value without a site is the mean over its atoms.", "A positive shift is a higher binding energy than the reference's. The initial-state part is from the level's depth in the ground state, and the screening part is positive where the hole is screened less well than in the reference. Satellites, vibrations and surfaces are left out.", "The level's depth is from the crystal's own cell, and the screening part from two runs of the supercell with the same settings, with the hole and without. There the hole's atom is a species of its own, and the others may have softer PAW files.", "The reference was calculated at its measured structure.", "The remaining notes are on the crystal's structure and ground state.", "The gap in r²SCAN+rVV10 is typically 20 to 30% too narrow, by our tests."], "structure": {"cell": {"a": 5.181, "b": 5.188, "c": 9.363, "alpha": 85.86, "beta": 79.26, "gamma": 61.36}, "sites": [["Al", "2i", 0.1879, 0.1873, -0.0002], ["Si", "2i", 0.2325, 0.5103, 0.7021], ["Si", "2i", 0.4128, 0.137, 0.2993], ["O", "1a", 0, 0, 0], ["O", "2i", 0.0612, 0.2811, 0.3687], ["O", "2i", 0.1163, 0.4895, 0.8749], ["O", "2i", 0.3998, 0.1813, 0.6319], ["O", "2i", 0.4612, 0.6431, 0.6755], ["O", "2i", 0.449, 0.0757, 0.1259]], "relaxed_in": "r²SCAN+rVV10", "starting_structure": "a measured one from the Crystallography Open Database"}, "values": {"binding_energy_from_the_valence_band_top_eV": 530.58, "binding_energy_shift_eV": 0.58, "initial_state_part_eV": -2.74, "screening_part_eV": 3.33, "binding_energy_from_the_valence_band_top_by_site_eV": {"O1": 528.15, "O2": 530.93, "O3": 530.63, "O4": 530.95, "O5": 531.02, "O6": 530.61}, "binding_energy_shift_by_site_eV": {"O1": -1.85, "O2": 0.93, "O3": 0.63, "O4": 0.95, "O5": 1.02, "O6": 0.61}, "initial_state_part_by_site_eV": {"O1": -4.94, "O2": -2.5, "O3": -2.62, "O4": -2.46, "O5": -2.4, "O6": -2.64}, "screening_part_by_site_eV": {"O1": 3.09, "O2": 3.43, "O3": 3.25, "O4": 3.41, "O5": 3.42, "O6": 3.25}, "counted_from": "the valence band's top", "reference_counted_from": "the Fermi level"}, "ground_state": {"method": "r²SCAN+rVV10", "program": "our DFT code", "energy_above_hull_meV_per_atom": 55, "magnetic_order": "none"}, "run_times": {"this_property": ["Our DFT code, r²SCAN DFPT permittivity and Born charges with their ground state (17 atoms, 60 k-points): 35 s on 16 vCPUs (AMD EPYC).", "pydefect, image-charge correction: 2 s on 4 vCPUs (AMD EPYC).", "Its runs, timed or not, include those on its reference."]}}